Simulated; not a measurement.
{"formula": "RhZn3", "space_group": "P6_3/mmc", "property": "optical response and colour of a metal", "method": {"name": "r²SCAN", "program": "dft", "known_error": "In our tests on 21 metals, its reflectance near 633 nm missed the measured one by 4 percentage points in the median, but by 19 to 28 in copper, TiN and AuAl₂, and in an earlier test by 38 in VN."}, "notes": ["The spectrum is that of independent particles, without local fields or spin–orbit coupling. The free electrons' damping isn't calculated, but taken as 0.1 eV. The transitions between bands are smeared by 0.1 eV, and their lifetimes, which would smooth peaks and dips, are left out.", "A reflectance is a flat surface's at normal incidence, and the colour is that of its mirror reflection in daylight. They and ε are means over polarisations. The film is free-standing and has that mean ε, and the sunlight is AM1.5G. The sphere is far smaller than the wavelength, and a value for a range is a mean over photon energy.", "The lowest plasmon is taken as the first energy at which ε₁ rises through zero with an ε₂ under 2, or under 5 if that zero is sharp. The strongest peak of energy loss can lie far higher. Over 8 eV ε₁ often grazes zero, so the plasmon can be many eV wide, and another zero could have counted. Its energy hasn't been tested against measurement."], "caution": "The crystal's structure or ground state is in some doubt; see the notes after the results.", "values": {"unscreened_plasma_energy_of_free_electrons_eV": 6.26, "least_unscreened_plasma_energy_over_polarisations_eV": 5.67, "polarisation_of_plasmon_and_onset": "along c", "lowest_plasmon_eV": 14.91, "interband_onset_eV": null, "reflectance_percent": {"450 nm": 47, "550 nm": 57, "633 nm": 57, "650 nm": 58}, "permittivity_at_633_nm": {"ε1": -5.3, "ε2": 13}, "interband_ε2": {"0.5 eV": 52, "0.75 eV": 19, "1 eV": 12, "1.25 eV": 24, "1.5 eV": 16, "2 eV": 13, "3 eV": 7.1, "5 eV": 7.1}, "plasmonic_quality_−ε1/ε2_at_633_nm": 0.4, "colour_CIELAB": {"L*": 80, "a*": -3, "b*": 9, "C*": 10}, "sunlight_absorbed_by_an_opaque_piece_percent": 34, "daylight_through_a_10_nm_film_percent": 33, "width_of_hyperbolic_range_eV": 0.0, "absorption_of_a_small_sphere_in_water_um2_per_um3": {"400 to 700 nm": 25, "700 to 1350 nm": 5.1}, "mean_interband_ε2_from_800_to_2500_nm": 21}, "structure": {"cell": {"a": 5.357, "c": 4.327}, "sites": [["Rh", "2c", "1/3", "2/3", 0.25], ["Zn", "6h", 0.8313, 0.6626, 0.25]], "relaxed_in": "r²SCAN", "starting_structure": "a calculated one from the Alexandria database"}, "ground_state": {"method": "r²SCAN", "program": "dft", "energy_above_hull_meV_per_atom": 30, "magnetic_order": "none"}, "notes_on_the_results": {"notes": ["The free electrons' plasma energy is 6.26 eV (5.7 across c and 7.3 along c). The plasmon is given for light polarised along c, where the crystal conducts best. That polarisation's ε₁ first rises through zero at 3.40 eV, but with an ε₂ of 5.8 that is too damped to count as a plasmon. The lowest zero that is sharp, or has little loss, is the plasmon at 14.91 eV.", "Up to 8 eV, the mean ε₂ of the transitions between bands has local peaks of 25 at 1.3 eV, 14 at 4.1 eV and 7.8 at 6.5 eV. For light polarised along c, the ε₂ of the transitions between bands is already over 1 at 0.3 eV, the lowest energy that is looked at, so no onset is given. A clear window, in which it stays under 1 just above the plasmon, is looked for only where the plasmon lies under 5 eV.", "At 633 nm, depending on the polarisation, it reflects 55% across c and 60% along c, a contrast of 5 points.", "Between 0.5 and 5 eV, a small sphere of it in water absorbs with its most prominent peak at 3.00 eV, where its cross-section for each volume is 37 μm² per μm³ and ε is −3.0 + 7.4i for the polarisation that absorbs most. By 5 eV that cross-section has risen further, to 69. The sphere's plasmon needs ε₁ near −3.5 and a small ε₂.", "From 2.96 eV to 3.39 eV, ε₁ is negative for one polarisation and positive for another, and that is the widest of several such stretches. But to count as hyperbolic it has to be larger in size than ε₂ in both, and no such range is 0.05 eV wide. Within that stretch it comes nearest at 3.17 eV, where ε is 2.0 + 7.1i across c and −1.9 + 6.4i along c.", "The remaining notes are on the crystal's structure and ground state.", "The crystal lies 30 meV per atom above another structure of this formula, one from Alexandria in space group I4/mmm."]}, "run_times": {"this_property": ["r²SCAN single point with independent-particle optics (8 atoms, 640 k-points, 101 bands, k·p interpolation between the k-points): 66 s on 4 vCPUs (Intel Xeon)."]}}